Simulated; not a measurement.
{"formula": "CuZnP", "space_group": "R3m", "property": "Bader charges", "method": {"name": "r²SCAN, with Bader's analysis of the density", "program": "our DFT code", "known_error": "In our tests on over 100 crystals, our DFT code's and VASP's mean charges of an element differed by 0.01 e in the median, and by about 0.3 e at most, in perchlorates, where our DFT code's match a calculation with all the electrons."}, "notes": ["A Bader charge is not an oxidation state: in a salt it's usually smaller, and in an alloy it also counts how the atoms share the space.", "Our own script averages the atoms' charges, and gives any maximum of the density on a bond between two like atoms of a non-metal or metalloid to those atoms.", "Electrons between the atoms, as in an electride, count as an atom's unless the density has a maximum there."], "values": {"mean_charges_e": {"Cu": 0.2, "Zn": 0.66, "P": -0.86}, "mean_basin_volumes_Å3": {"Cu": 14.2, "Zn": 13.2, "P": 20.7}}, "structure": {"cell": {"a": 3.984, "c": 10.513}, "sites": [["Cu", "3a", 0, 0, 0], ["Zn", "3a", 0, 0, 0.4337], ["P", "3a", 0, 0, 0.6569]], "relaxed_in": "r²SCAN", "starting_structure": "a calculated one from the Alexandria database"}, "ground_state": {"method": "r²SCAN", "program": "our DFT code", "energy_above_hull_meV_per_atom": 44, "magnetic_order": "none"}, "notes_on_the_results": {"notes": ["The remaining notes are on the crystal's structure and ground state.", "The crystal's relaxation began in space group Cm with 3 atoms in the primitive cell, and ended within 0.03 Å of the higher symmetry of space group R3m."]}, "run_times": {"this_property": ["Our DFT code, r²SCAN single point with Bader charges (3 atoms, 4,624 k-points): 15 s on 16 vCPUs (AMD EPYC)."]}}